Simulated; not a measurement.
{"formula": "LaSi5", "space_group": "C2/m", "property": "Bader charges", "method": {"name": "r²SCAN, with Bader's analysis of the density", "program": "our DFT code", "known_error": "In our tests on over 100 crystals, our DFT code's and VASP's mean charges of an element differed by 0.01 e in the median, and by about 0.3 e at most, in perchlorates, where our DFT code's match a calculation with all the electrons."}, "notes": ["Sites are numbered by element in the order of the structure's list, and are given only where an element's atoms differ by 0.05 e or more.", "A Bader charge is not an oxidation state: in a salt it's usually smaller, and in an alloy it also counts how the atoms share the space.", "Our own script averages the atoms' charges, and gives any maximum of the density on a bond between two like atoms of a non-metal or metalloid to those atoms.", "Electrons between the atoms, as in an electride, count as an atom's unless the density has a maximum there."], "structure": {"cell": {"a": 15.022, "b": 3.919, "c": 8.913, "beta": 106.36}, "sites": [["La", "4i", 0.0788, 0, 0.2565], ["Si", "4i", 0.1389, 0, 0.6967], ["Si", "4i", 0.1682, 0, -0.0262], ["Si", "4i", 0.261, 0, 0.5798], ["Si", "4i", 0.4314, 0, 0.0374], ["Si", "4i", 0.4517, 0, 0.3722]], "relaxed_in": "r²SCAN", "starting_structure": "a calculated one from the Materials Project"}, "values": {"mean_charges_e": {"La": 1.48, "Si": -0.3}, "charges_of_unlike_sites_e": {"Si1": -0.06, "Si2": -0.07, "Si3": -0.36, "Si4": -0.56, "Si5": -0.43}, "mean_basin_volumes_Å3": {"La": 22.2, "Si": 20.7}}, "ground_state": {"method": "r²SCAN", "program": "our DFT code", "energy_above_hull_meV_per_atom": 187, "magnetic_order": "none"}, "run_times": {"this_property": ["Our DFT code, r²SCAN single point with Bader charges (12 atoms, 400 k-points): 10 s on 16 vCPUs (AMD EPYC)."]}}